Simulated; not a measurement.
{"formula": "RuGe", "space_group": "P2_13", "property": "dielectric response", "method": {"name": "r²SCAN perturbation theory, at 0 K", "program": "dft", "known_error": "In our tests against measurements, in r²SCAN, electronic permittivities were typically 5% off (81 crystals)."}, "notes": ["The remaining notes are on the crystal's structure and ground state.", "In an intermetallic compound, boride, carbide or silicide of a transition metal, the gap in r²SCAN can be too wide as well as too narrow."], "caution": "Some of these results are doubtful; see the notes after them.", "values": {"static_permittivity": null, "electronic_permittivity": null, "ionic_permittivity": null, "refractive_index": null, "principal_refractive_indices": null, "birefringence": null, "reflectance_below_the_gap": null, "electronic_polarisability_Å3_per_formula_unit": null, "static_permittivity_tensor": null, "electronic_permittivity_tensor": null, "born_charges_e": null, "infrared_active_frequencies_cm-1": null, "permittivity_that_each_adds": null, "other_optical_frequencies_cm-1": null, "highest_polar_longitudinal_frequency_cm-1": null}, "structure": {"cell": {"a": 4.854}, "sites": [["Ru", "4a", 0.3727, 0.3727, 0.3727], ["Ge", "4a", 0.6639, 0.6639, 0.6639]], "relaxed_in": "r²SCAN", "starting_structure": "a calculated one from the Materials Project"}, "ground_state": {"method": "r²SCAN", "program": "dft", "energy_above_hull_meV_per_atom": 7, "magnetic_order": "none"}, "notes_on_the_results": {"notes": ["The numbers that follow are only as calculated, and are too unsure to count as results. In r²SCAN the least direct gap is only 0.29 eV, which is too small for us to rely on the response to a field.", "Electronic permittivity ε∞, with the ions held: 42.76. Well below the gap and above the vibrations, the mean gives a refractive index of 6.539.", "Born charges in e, as means over directions: Ru −4.48 (principal values −4.91, −4.91 and −3.63), Ge +4.48.", "Static permittivity, with the ions free and the cell held: 60.3. Of the 17.6 that the ions add to the mean permittivity, 8.37 comes from the vibration at 225 cm⁻¹ (kinetic energy 66% Ru and 34% Ge), 5.16 from that at 138 cm⁻¹ (53% Ge and 47% Ru) and 2.75 from that at 299 cm⁻¹ (73% Ge and 27% Ru). The polar vibrations' mean frequency, weighted by what each adds and taken over inverse squares, is 188 cm⁻¹.", "Optical vibrations at Γ, without the longitudinal shift, in cm⁻¹: 121 (×2), 138* (×3), 159, 188* (×3), 225* (×3), 228 (×2), 248, 250* (×3), 299* (×3). Those marked * are infrared-active. The lowest optical vibration's kinetic energy is 67% Ge and 33% Ru, and the highest one's 73% Ge and 27% Ru. With the field that a long polar wave brings, the highest frequency in any direction is 312 cm⁻¹.", "The remaining notes are on the crystal's structure and ground state.", "Learned potentials relaxed some other structures of this formula and put them higher, and DFT didn't calculate them, so one may still be lower."]}, "run_times": {"this_property": ["r²SCAN DFPT Γ-point phonons, permittivity and Born charges with their ground state (8 atoms, 432 k-points, 432-point k-mesh for the field's response in a reduced basis): 3.0 min on 16 vCPUs (AMD EPYC)."]}}